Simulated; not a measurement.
{"formula": "BaSr2MgSi2O8", "space_group": "P-3m1", "property": "point defect", "of": {"defect": "Li on Sr's site"}, "method": {"name": "r²SCAN supercell at one k-point, searched from several starting structures in PBEsol, corrected for its size, and set against HSE06's band edges", "program": "VASP 6.6.1, with our DFT code for the band edges and the permittivity, and pydefect 0.10.1 for the correction", "known_error": "Twenty-four acceptors' levels were 0.26 eV from measured ones on average, and mostly too deep, and localised holes were up to 0.8 eV too deep; formation energies were 0.5 eV off for Schottky and Frenkel pairs, nearly all in halides, and a like calculation of neutral oxygen vacancies was 0.8 eV off."}, "notes": ["Charges from +1 to −1 were calculated, in a supercell of 84 atoms whose images lie 9.5 Å apart. There, at one mean-value k-point, away from Γ, VASP relaxed eleven defect structures with PBEsol, and then, with r²SCAN, the best at each charge that the defect held. A relaxation stops, often at its first step in the second functional, once it is predicted to gain under 4 meV more in the first or 8 meV in the second, and that gain is counted. One that runs out of steps may have up to 50 meV left. The size correction (after Kumagai and Oba) uses a static permittivity of 9.8 to 18.4 by axis.", "The remaining notes are on the crystal's structure and ground state.", "The gap in r²SCAN is typically 20 to 30% too narrow, by our tests."], "caution": "Some of these results are doubtful; see the notes after them.", "structure": {"cell": {"a": 5.495, "c": 7.02}, "sites": [["Ba", "1a", 0, 0, 0], ["Sr", "2d", "1/3", "2/3", 0.3381], ["Mg", "1b", 0, 0, 0.5], ["Si", "2d", "1/3", "2/3", 0.7706], ["O", "2d", "1/3", "2/3", 0.9988], ["O", "6i", 0.1751, 0.8249, 0.6771]], "relaxed_in": "r²SCAN", "starting_structure": "a calculated one from the Materials Project"}, "values": {"host_band_gap_eV": 6.66, "stable_charges": [0, -1], "further_charges_may_be_stable": true, "transition_levels": [{"charges": "0/-1", "above_valence_band_eV": 1.33, "below_conduction_band_eV": 5.33, "kind": "hole localised at the defect"}], "formation_energy_with_fermi_level_at_valence_band_top_eV": {"0": 1.75, "-1": 3.09}, "formation_energy_with_fermi_level_in_mid_gap_eV": -0.24, "growth_for_these_energies": {"favours_the_defect": "most", "chemical_potentials_from_elements_at_0_K_eV": {"Li": -2.91, "Sr": -5.84}, "in_equilibrium_with": ["O₂ gas at 1000 K and 1 bar", "solid Li₂SiO₃ from the Materials Project", "solid Ba₂MgSi₂O₇ from the Materials Project", "solid Li₂MgSiO₄ from the Materials Project"]}, "unpaired_electrons": {"0": 1, "-1": 0}, "capture_of_a_carrier": {"charge_before": 0, "captures": "electron", "zero_phonon_line_eV": 5.33, "relaxation_energy_eV": 1.27, "mean_phonon_energy_meV": 64, "huang_rhys_factor": 19.7, "classical_barrier_to_nonradiative_capture_eV": 3.25, "emission_peak_if_radiative_eV": 4.06, "emission_width_at_300_K_eV": 0.73}}, "ground_state": {"method": "r²SCAN", "program": "our DFT code", "energy_above_hull_meV_per_atom": 0, "magnetic_order": "none"}, "notes_on_the_results": {"notes": ["Aligned by the mean electrostatic potential, HSE06's valence-band top lies 0.80 eV below r²SCAN's, and its conduction-band bottom 0.13 eV above r²SCAN's, whose gap is 5.74 eV with the supercell's settings. Unless it is said below, a deep level stays put while those edges move, so its depth changes by that edge's shift.", "At the level (0/−1) the hole is localised on a single O (one with 3 Ba, 1 Si and 1 Sr neighbours). Its energy is taken from the orbital that it empties, in the distorted cell with that orbital filled, since r²SCAN would spread it out, and moves with the valence-band top from r²SCAN to HSE06. It isn't known whether the defect can turn positive, since no starting structure put a second hole into the first one's distortion.", "At a charge of −1, it has 5 O at 1.92 to 3.01 Å, where Sr had 10 O at 2.38 to 2.82 Å (of which 5 O are now 3.02 to 3.60 Å away), and lies 0.9 Å off the site. At a charge of 0 the defect has the localised hole. 72% of its orbital is on one O, with 20% in all on two more O nearby. The first O's bond to Si, of 1.63 Å, lengthens by 0.07 Å, its bond to Sr, of 2.39 Å, lengthens by 0.18 Å, and its 3 bonds to Ba, of 3.07 to 3.28 Å, change by between −0.12 and +0.33 Å. The O moves 0.24 Å relative to those neighbours.", "At a charge of 0 the defect can capture an electron from the conduction-band bottom, which frees 5.33 eV. The atoms then move, by 3.2 amu^½ Å in mass-weighted distance, and give 1.27 eV to phonons, so the emission peaks at 4.06 eV. Of that relaxation, 0.38 eV is the correction for the cell's size, mostly for the ions' polarisation beyond it. The motion and its forces are only those within the cell. By the forces that set off that motion, the phonons' mean energy is 64 meV, and so the Huang–Rhys factor is 20. That makes the band 0.67 eV wide at half its height in the cold, and 0.73 eV at 300 K. The two states' parabolas cross 3.3 eV up, which is the classical barrier to capture without light. Any error in HSE06's gap passes into these energies. Stiff modes rule the phonons' mean energy, so the Huang–Rhys factor is a lower bound. In our tests in GaN, this method's emission peaks were 0.15 to 0.9 eV too low.", "By this method a hole also traps itself in the perfect crystal, by 0.92 eV, so no more than the rest of its depth binds it to the defect.", "With the Fermi level at the valence-band top, the formation energy is 2.96 eV at a charge of +1. By these runs that charge is never stable, and in a larger cell the defect may not keep it.", "O₂ is taken as no richer than at 1000 K and 1 bar, and all else is at 0 K. With the Fermi level less than 3.57 eV below the conduction-band bottom its energy is below zero, so it would form until it had pushed the Fermi level back.", "Only the nearest neighbours are listed, so longer bonds may be left out. HSE06 often makes so wide a gap too narrow, by a few tenths of an eV or, in the widest, by over 2 eV, so levels may lie further from one edge or both than is given, and one just inside the true gap may be missed. The edges' error also passes into the formation energies of charged states, and of those with a shallow or localised carrier."]}, "run_times": {"this_property": ["Our DFT code, r²SCAN single point (14 atoms, 72 k-points): 6 s on 4 vCPUs (AMD EPYC).", "Our DFT code, HSE06 single point (14 atoms, 36 k-points): 16 s on 16 vCPUs (AMD EPYC).", "Our DFT code, r²SCAN single point with band energies (14 atoms, 108 k-points, bands at 4 k-points): 10 s on 4 vCPUs (AMD EPYC).", "Our DFT code, r²SCAN DFPT Γ-point phonons, permittivity and Born charges with their ground state (14 atoms, 72 k-points, further k-points of its own for the field's response): 21 s on 16 vCPUs (AMD EPYC).", "pydefect, finite-size charge corrections, 24 runs: 2 to 5 s each on 4 vCPUs, summing to 65 s.", "Its runs, timed or not, include those on the perfect crystal, and any on an element, but not those behind its hull of competing phases."]}}